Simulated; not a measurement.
{"formula": "CuAuAl2Te4", "space_group": "I-4", "property": "surface energy and band edges", "of": {"face": "(1 0 1)", "terminations": ["Cu, with Te at 0.65 Å beneath it as cut", "Te, with Al at 0.64 Å beneath it as cut"]}, "method": {"name": "r²SCAN+rVV10 on a slab, with HSE06 for the band edges that are marked so", "program": "dft", "known_error": "In our tests on ten faces, ionisation energies were on average 0.4 eV off in HSE06 and 0.8 in r²SCAN, and up to 1.1 and 1.7 too low (MgO), and seven faces' affinities 0.3 and 0.4 eV off on average, and up to 0.9 and 1.2; the surface energy is untested."}, "notes": ["The cut breaks 4.8 Cu–Te (2.57 Å), 2.4 Al–Te (2.63 Å) and 2.4 Au–Te (2.72 Å) bonds per nm², for the two new faces together.", "The slab's two sides differ, so its energy and stress are their means, and any pair of numbers is in the order of the terminations.", "The slab is bare and stoichiometric. A learned potential (PET-OMat) chose its cut and starting positions, from which r²SCAN+rVV10 relaxed it, with its middle held. A reconstruction may have been missed.", "The remaining notes are on the crystal's structure and ground state.", "r²SCAN+rVV10 puts Cu's and Ag's filled d levels too high, so such a compound's gap is typically 0.6 to 1.1 eV too narrow, and can close.", "With spin–orbit coupling a gap in r²SCAN+rVV10 is usually too narrow, so it needn't be nearer the real one than the gap without."], "caution": "Some of these results are doubtful; see the notes after them.", "values": {"mean_surface_energy_J_per_m2": 0.42, "ionisation_energy_eV": [4.95, 5.23], "electron_affinity_eV": [3.66, 3.94], "ionisation_energy_hse06_eV": [5.29, 5.6], "electron_affinity_hse06_eV": [3.5, 3.8], "mean_tensile_surface_stress_averaged_over_directions_N_per_m": 0.3, "outer_atoms_move_out_from_slab_middle_A": [{"Cu": -1.22}, {"Te": -0.09}]}, "structure": {"cell": {"a": 6.12, "c": 12.072}, "sites": [["Cu", "2a", 0, 0, 0], ["Au", "2c", 0, 0.5, 0.25], ["Al", "2b", 0, 0, 0.5], ["Al", "2d", 0, 0.5, 0.75], ["Te", "8g", 0.2388, 0.2521, 0.88]], "relaxed_in": "r²SCAN+rVV10", "starting_structure": "a calculated one from the Open Quantum Materials Database", "slab": {"atoms": 32, "thickness_A": 21.8, "surface_cell": {"a": 6.12, "b": 7.43, "gamma": 114.3}}}, "ground_state": {"method": "r²SCAN+rVV10", "program": "dft", "energy_above_hull_meV_per_atom": 24, "magnetic_order": "none"}, "notes_on_the_results": {"notes": ["Relaxing forms new Au–Al bonds of 2.64 Å.", "It moves Cu atoms by up to 1.5 Å, so the values are of a face that has rearranged, and may no longer end as it was cut.", "The values leave out spin–orbit coupling, which takes the crystal's gap from 1.29 to 1.14 eV, and can move both band edges.", "Another cut of this face, which the learned potential puts about as low or lower, wasn't calculated to the end or failed a check."]}, "run_times": {"this_property": ["The learned potential PET-OMat, first guess at the structure, which DFT may not use (8 atoms): 10 s on 4 vCPUs (AMD EPYC).", "The learned potential PET-OMat, screening and relaxations of candidate slabs, 4 runs (at most 128 atoms): from 31 s (1 face) to 4.4 min (14 faces) on 16 vCPUs, summing to 7.6 min.", "r²SCAN+rVV10 single point, 17 runs: from 12 s (8 atoms, 160 k-points) to 1.9 min (40 atoms, 56 k-points, cell with vacuum) on 16 vCPUs (AMD EPYC), summing to 10 min.", "r²SCAN+rVV10 single point, 5 runs: from 12 s (8 atoms, 54 k-points) to 24 s (24 atoms, 4 k-points, cell with vacuum) on 4 vCPUs (AMD EPYC), summing to 91 s.", "r²SCAN+rVV10 relaxation in a fixed cell, 8 runs (cell with vacuum): from 24 s (24 atoms, 9 k-points, 5 steps) to 3.0 min (64 atoms, 8 k-points, 9 steps) on 16 vCPUs (AMD EPYC), summing to 7.5 min.", "r²SCAN+rVV10 single point with band energies, 4 runs (cell with vacuum): from 48 s (32 atoms, 12 k-points, bands at 20 k-points) to 2.9 min (64 atoms, 10 k-points, bands at 17 k-points) on 16 vCPUs (AMD EPYC), summing to 5.8 min.", "r²SCAN+rVV10 single point with band energies, 2 runs (8 atoms, bands at 1 k-point): 8 s (32 k-points) and 10 s (75 k-points) on 4 vCPUs (AMD EPYC).", "HSE06 single point with band energies (8 atoms, 75 k-points, bands at 4 k-points): 38 s on 16 vCPUs (AMD EPYC).", "HSE06 single point, 2 runs (cell with vacuum): 31 s (24 atoms, 4 k-points) and 1.8 min (40 atoms, 3 k-points) on 16 vCPUs (AMD EPYC).", "Together these used 9.2 vCPU-hours.", "These runs were for 5 cuts of its faces together."]}}